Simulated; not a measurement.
{"formula": "KMgInAs2", "space_group": "C2/m", "property": "refractive index and optical absorption", "method": {"name": "r²SCAN+rVV10 by independent particles, moved to HSE06's gap, without excitons, local fields, phonons or spin–orbit coupling", "program": "dft", "known_error": "In our tests on 54 crystals with direct gaps over 1.2 eV, it missed the refractive index measured below the gap by 3% on average, while Abbe numbers were about a quarter too high, and absorption near the edge was often only half the measured."}, "notes": ["The onsets share the error of HSE06's gap. In our tests on 150 semiconductors to which it gave 1 to 4 eV, HSE06 missed the measured gap by 0.3 eV on average, and was up to about 1 eV too narrow in ionic ones."], "caution": "Some of these results are doubtful; see the notes after them.", "structure": {"cell": {"a": 13.924, "b": 4.378, "c": 9.708, "beta": 98.33}, "sites": [["K", "4i", 0.1514, 0, 0.1618], ["Mg", "4i", 0.1816, 0, 0.5705], ["In", "4i", 0.4471, 0, 0.3085], ["As", "4i", 0.1271, 0, 0.8209], ["As", "4i", 0.3712, 0, 0.5683]], "relaxed_in": "r²SCAN+rVV10", "starting_structure": "a calculated one from the Alexandria database"}, "values": {"refractive_index_at_long_wavelengths": 2.79, "electronic_permittivity": 7.8, "refractive_index_at_589_nm": 3.16, "refractive_index_at_589_nm_by_polarisation": {"at 18° from c": 2.95, "along b": 3.18, "at 27° from a": 3.35}, "birefringence_at_long_wavelengths": 0.287, "birefringence_at_589_nm": 0.409, "abbe_number": null, "onset_of_direct_absorption_at_1_per_μm_eV": 1.36, "onset_above_band_gap_eV": 0.07, "onset_of_direct_absorption_at_10_per_μm_eV": 2.56, "direct_absorption_at_589_nm_per_μm": 8.8, "efficiency_of_an_ideal_solar_cell_0.5_μm_thick_by_direct_absorption_percent": 30.7}, "ground_state": {"method": "r²SCAN+rVV10", "program": "dft", "energy_above_hull_meV_per_atom": 72, "magnetic_order": "none"}, "notes_on_the_results": {"notes": ["Every transition is moved up by 0.31 eV, which makes the least direct gap 1.29 eV, as in HSE06. That is also its band gap.", "The transition across r²SCAN+rVV10's least direct gap, at Γ, is allowed: its Kane energy 2|p|²/m is 3.96 eV, as a mean over polarisations. That is summed over the 2 transitions within about 0.03 eV of the lowest.", "Some polarisation reaches 1 per μm at 1.34 eV, and at 1.70 eV all of them do, a spread of 0.36 eV. The first polarisation lies along b and the last along c, 90° apart.", "Up to 8 eV, the mean ε₂, smoothed by 0.1 eV, has a peak of 11 at 4.8 eV.", "Light of 589 nm lies above the direct gap, so the index there is the real part of a complex one, which we haven't tested and which can change fast with the wavelength. The mean index rises by 0.2260 from 656 to 486 nm, for an Abbe number of 9.6, which doesn't count, since the crystal absorbs at or near those wavelengths.", "Sunlight (AM1.5G) offers 36.1 mA/cm² above the band gap of 1.29 eV, of which a film 500 nm thick on a mirror, with no reflection at its front, absorbs 33.6. With only the radiative loss of a perfect absorber with that gap, a film's efficiency would be 30.7%.", "Spin–orbit coupling, which is left out, narrows the band gap by 0.07 eV, and may move the onsets by as much.", "The remaining notes are on the crystal's structure and ground state.", "The crystal lies 72 meV per atom above another structure of this formula, one from our own calculations in space group P2/m.", "At its size, the gap in r²SCAN+rVV10 is typically 20 to 40% too narrow, by our tests, and can be under half the real one."]}, "run_times": {"this_property": ["HSE06 single point with band energies (10 atoms, 60 k-points, bands at 5 k-points): 41 s on 16 vCPUs (Intel Xeon).", "r²SCAN+rVV10 single point with independent-particle optics (10 atoms, 120 k-points, 60-point k-mesh for the optics, 114 bands, k·p interpolation between the k-points): 2.4 min on 4 vCPUs (Intel Xeon).", "r²SCAN+rVV10 single point with independent-particle optics (10 atoms, 120 k-points, 1 k-point for the optics, 17 empty bands): 88 s on 4 vCPUs (Intel Xeon).", "Together these used 26 vCPU-minutes."]}}